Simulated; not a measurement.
{"formula": "Ca2BiSbO6", "space_group": "R3", "property": "electronic permittivity and Born charges", "method": {"name": "HSE06 perturbation theory, with the ions held, on the structure from r²SCAN", "program": "dft", "known_error": "In our tests of HSE06 on 19 crystals without moments, the electronic permittivity was typically 2% from the measured one, and at worst 35% too low."}, "notes": ["The indices and the reflectance, at normal incidence, hold well below the gap and above the vibrations, and the polarisability is by Clausius and Mossotti's relation. A single permittivity is a mean over directions, and the single index and the reflectance follow from the mean electronic permittivity. The principal indices are listed lowest first, and the birefringence is their spread.", "Tensors have x along a and y in the plane of a and b, and a Born tensor is that of the atom at its site's listed position, with a row for each direction of the field. An element's sites are numbered in the structure's order.", "The structure's stability wasn't tested in HSE06.", "The values leave out spin–orbit coupling.", "The remaining notes are on the crystal's structure and ground state.", "With spin–orbit coupling a gap in r²SCAN is usually too narrow, so it needn't be nearer the real one than the gap without."], "caution": "Some of these results are doubtful; see the notes after them.", "values": {"electronic_permittivity": 4.24, "refractive_index": 2.06, "principal_refractive_indices": [2.051, 2.063, 2.063], "birefringence": 0.012, "reflectance_below_the_gap": 0.12, "electronic_polarisability_Å3_per_formula_unit": 17.6, "electronic_permittivity_tensor": [[4.26, 0, 0], [0, 4.26, 0], [0, 0, 4.21]], "born_charges_e": [{"site": "Ca1", "mean": 2.38, "tensor": [[2.44, -0.17, 0], [0.17, 2.44, 0], [0, 0, 2.26]]}, {"site": "Ca2", "mean": 2.4, "tensor": [[2.48, 0.1, 0], [-0.1, 2.48, 0], [0, 0, 2.23]]}, {"site": "Bi", "mean": 4.51, "tensor": [[4.62, -0.44, 0], [0.44, 4.62, 0], [0, 0, 4.31]]}, {"site": "Sb", "mean": 5.41, "tensor": [[5.32, 1.08, 0], [-1.08, 5.32, 0], [0, 0, 5.59]]}, {"site": "O1", "mean": -2.4, "tensor": [[-2.58, -0.5, 0.61], [-0.34, -2.2, 0.66], [0.74, 0.68, -2.43]]}, {"site": "O2", "mean": -2.5, "tensor": [[-2.89, 0.55, -0.91], [0.77, -2.24, 0.71], [-0.86, 0.8, -2.37]]}]}, "structure": {"cell": {"a": 5.733, "c": 14.983}, "sites": [["Ca", "3a", 0, 0, 0], ["Ca", "3a", 0, 0, 0.4904], ["Bi", "3a", 0, 0, 0.2196], ["Sb", "3a", 0, 0, 0.7064], ["O", "9b", 0.0155, 0.3912, 0.4386], ["O", "9b", 0.0721, 0.6899, 0.2853]], "relaxed_in": "r²SCAN", "starting_structure": "a calculated one from the Alexandria database"}, "ground_state": {"method": "r²SCAN", "program": "dft", "energy_above_hull_meV_per_atom": 43, "magnetic_order": "none"}, "notes_on_the_results": {"notes": ["Those differ slightly, which adds to the error of any difference between the runs, and can by itself fail a check.", "The field's first k-mesh was too coarse, so HSE06's response is from a finer one.", "The remaining notes are on the crystal's structure and ground state.", "Without spin–orbit coupling, a wide gap in r²SCAN of an oxide of Bi is typically within about 10% of the measured edge of absorption."]}, "run_times": {"this_property": ["HSE06 single point (10 atoms, 16 k-points): 10 s on 16 vCPUs (Intel Xeon).", "HSE06 DFPT permittivity and Born charges with their ground state (10 atoms, 16 k-points): 3.4 min on 16 vCPUs (Intel Xeon).", "HSE06 DFPT permittivity and Born charges with their ground state (10 atoms, 4×4×4 k-mesh, further k-points of its own for the field's response): 29 s on 16 vCPUs (AMD EPYC).", "Together these used 64 vCPU-minutes."]}}